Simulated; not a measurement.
{"formula": "InCrF3", "space_group": "C2/m", "property": "relaxed structure and formation energy", "method": {"name": "r²SCAN+U+rVV10 (U = 1 eV on Cr)", "program": "dft", "known_error": "On oxides and halides with a U in our tests, it missed measured formation enthalpies by 0.03 eV per atom and volumes by 2% on average; but in 131 F-rich crystals, r²SCAN+rVV10, mostly without a U, made every volume smaller than the measured one, by 6% on average. Its competing phases and elements may have used any of our builds. Put on one zero, their energies agreed within 0.13 meV per atom in nine of ten, but about one magnetic run in fifty ended in another state."}, "notes": ["A learned potential took the relaxation's first steps, and DFT finished it. No distortion of lower symmetry was looked for, except any that an order of spins or orbitals brings, so the crystal may be unstable against one.", "The hull is built from a list of measured and predicted phases of these elements, in the same method. Most of those were relaxed by a learned potential and then loosely by DFT, which in a few left the potential's cell as it was.", "The energies of the metals with a U, and of O₂, F₂ and Cl₂, each have a shift that is fitted to measured formation enthalpies.", "In our tests on fluorides of Cr and Co, the method favoured the metal's higher valence by about 0.2 eV per metal atom, which bears on the energy above the hull.", "A label such as F1 counts that element's sites, in the structure's order.", "The formation energy is relative to fcc In, Cr's fitted energy and F₂'s fitted energy.", "Our list of phases has no other structure of this formula, so none was compared.", "Its gap is called direct or indirect in the zone of the magnetic cell, which is twice as large as the crystal's primitive cell and folds its bands.", "In our tests on five chlorides and bromides, the gap in r²SCAN with a U was up to 1.5 eV too narrow. We have tested no fluoride, whose gap may be several eV too narrow.", "r²SCAN+U+rVV10 can choose the wrong magnetic order, or give one to a crystal that really has none."], "caution": "Some of these results are doubtful; see the notes after them.", "values": {"formation_energy_eV_per_atom": -2.262, "energy_above_hull_meV_per_atom": 174, "band_gap_eV": 1.21, "gap_is_direct": false, "least_direct_gap_eV": 1.29, "density_g_per_cm3": 4.85, "volume_Å3_per_atom": 15.34, "magnetic_order": "antiferromagnetic", "kind_of_order_is_decided_in_this_method": true, "net_moment_μB_per_formula_unit": 0.0, "dimensions_of_bonding": 1, "is_polar": false, "nearest_neighbours_Å": {"Cr–F": 2.03, "In–F": 2.28}, "neighbours": {"In": "3 F (2 at 2.28 and 1 at 2.49 Å) [InF₃, with angles of 69 and 88°]", "Cr": "7 F (4 at 2.03 to 2.04 and 3 at 2.31 to 2.58 Å)", "F1": "2 Cr at 2.04 Å (101° apart) and 1 In at 2.49 Å", "F2": "3 Cr (2 at 2.03 and 1 at 2.54 Å, the nearest two 102° apart)", "F3": "2 In at 2.28 Å and 2 Cr at 2.31 and 2.58 Å"}, "shortest_distances_of_other_pairs_Å": {"In–In": 3.16, "Cr–Cr": 3.16, "In–Cr": 3.84}, "lowest_mixture_of_other_formulas": [{"formula": "CrF3", "space_group": "R-3c", "share_of_atoms": 0.8, "formation_energy_eV_per_atom": -3.045, "structure_is_from": "the Materials Project"}, {"formula": "In", "share_of_atoms": 0.2}], "energy_above_that_mixture_meV_per_atom": 174}, "structure": {"cell": {"a": 15.619, "b": 3.161, "c": 7.509, "beta": 124.18}, "sites": [["In", "4i", 0.1348, 0, 0.3448], ["Cr", "4i", 0.3761, 0, 0.1806], ["F", "4i", 0.0578, 0, 0.8713], ["F", "4i", 0.2041, 0, 0.8146], ["F", "4i", 0.4264, 0, 0.5341]], "relaxed_in": "r²SCAN+U+rVV10 (U = 1 eV on Cr)", "before_relaxation": {"source": "a calculated one from the Alexandria database", "space_group": "C2/m", "cell": {"a": 16.212, "b": 3.22, "c": 9.339, "beta": 124.9}, "sites": [["In", "4i", 0.1277, 0, 0.3782], ["Cr", "4i", 0.3528, 0, 0.1894], ["F", "4i", 0.0571, 0, 0.7818], ["F", "4i", 0.2418, 0, 0.867], ["F", "4i", 0.392, 0, 0.4646]]}}, "notes_on_the_results": {"notes": ["The crystal's relaxation moved far from the starting structure.", "Through its 3 F, In shares edges with 2 Cr, and corners with 2 In (In–F–In 88°) and 2 Cr. Through its 7 F, Cr shares edges with 2 In and 5 Cr, and corners with 2 In.", "The strongest bonds, judged by their lengths, form chains, and the shortest contact between those is Cr–F at 2.54 Å.", "Occupations of the d shells' natural orbitals, out of 1 for each spin, with U = 1 eV on Cr: Cr, majority 0.99 × 3, 0.95, 0.17 and minority 0.12, 0.06, 0.04 × 3.", "The electrons with a U may settle in several states, and this is the lowest that a search found in this cell."]}, "run_times": {"relaxation_and_ground_state": ["The learned potential PET-OMat, first guess at the structure, which DFT may not use (10 atoms): 13 s on 4 vCPUs (AMD EPYC).", "r²SCAN+U+rVV10 single point, 10 runs (spin-polarised): from 13 s (10 atoms, 48 k-points) to 20 s (10 atoms, 81 k-points, light settings) on 4 vCPUs (AMD EPYC), summing to 2.6 min.", "r²SCAN+U+rVV10 single point, 18 runs (spin-polarised, light settings): from 7 s (20 atoms, 30 k-points) to 23 s (40 atoms, 32 k-points) on 16 vCPUs (AMD EPYC), summing to 3.1 min.", "r²SCAN+U+rVV10 search for the lowest filling of the orbitals, 2 runs (spin-polarised, light settings): 16 s (10 atoms, 24 k-points) and 16 s (20 atoms, 12 k-points) on 4 vCPUs (AMD EPYC).", "r²SCAN+U+rVV10 relaxation, 5 runs (spin-polarised): from 13 s (10 atoms, 60 k-points, 6 steps) to 28 s (20 atoms, 144 k-points, 5 steps) on 16 vCPUs (AMD EPYC), summing to 1.8 min.", "r²SCAN+U+rVV10 single point with band energies, 3 runs (20 atoms, 144 k-points, spin-polarised): from 21 s (bands at 30 k-points) to 30 s (bands at 54 k-points) on 16 vCPUs (AMD EPYC), summing to 80 s.", "Together these used 1.9 vCPU-hours."]}}